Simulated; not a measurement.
{"formula": "SiP4H8", "space_group": "P2_1/c", "property": "band gap", "method": {"name": "HSE06, without phonons or spin–orbit coupling, but for the values that name the coupling", "program": "dft", "known_error": "In our tests on crystals of molecules or rare-gas atoms, HSE06's gap was 2 to 4.6 eV narrower than our G₀W₀'s and 3.8 narrower than one measured band gap, though 0.3 above one edge of absorption."}, "notes": ["HSE06's band edges were sought on its k-mesh, at points where the ground state's bands lie at or near their edges, and where its own levels pointed to a narrower gap. So a place that symmetry doesn't fix is usually taken from those bands, and is only rough.", "Coordinates of k are in the reciprocal axes of the conventional cell."], "values": {"band_gap_eV": 4.29, "gap_type": "indirect", "valence_top_at": "zone-boundary point k = (0.5, 0, 0)", "conduction_bottom_at": "near k = (0.33, 0.43, −0.56)", "least_direct_gap_eV": 4.45, "least_direct_gap_at": "near k = (0.54, 0, −0.32)", "band_gap_with_spin_orbit_eV": 4.28}, "structure": {"cell": {"a": 9.838, "b": 7.228, "c": 10.923, "beta": 103.37}, "sites": [["Si", "4e", 0.2542, 0.0576, 0.371], ["P", "4e", 0.0755, 0.0228, 0.2004], ["P", "4e", 0.197, 0.5851, 0.0378], ["P", "4e", 0.3039, 0.1412, 0.9231], ["P", "4e", 0.4464, 0.5759, 0.8289], ["H", "4e", -0.0209, 0.13, 0.2498], ["H", "4e", 0.1181, 0.1732, 0.1342], ["H", "4e", 0.0749, 0.6703, 0.9643], ["H", "4e", 0.281, 0.7441, 0.0341], ["H", "4e", 0.2834, 0.0814, 0.796], ["H", "4e", 0.3786, 0.7457, 0.7862], ["H", "4e", 0.4224, 0.4989, 0.7058], ["H", "4e", 0.4508, 0.1622, 0.9395]], "relaxed_in": "r²SCAN+rVV10", "starting_structure": "a calculated one from the Materials Project"}, "ground_state": {"method": "r²SCAN+rVV10", "program": "dft", "energy_above_hull_meV_per_atom": 22, "band_gap_eV": 3.6, "magnetic_order": "none"}, "notes_on_the_results": {"notes": ["The gap with spin–orbit coupling is HSE06's, less the 0.01 eV that the coupling takes from the gap in r²SCAN on this structure."]}, "run_times": {"this_property": ["HSE06 single point with band energies (52 atoms, 8 k-points, bands at 7 k-points): 25 s on 32 vCPUs (AMD EPYC).", "r²SCAN single point, 2 runs (52 atoms): 7 s (18 k-points) and 9 s (54 k-points) on 16 vCPUs (AMD EPYC).", "r²SCAN single point with band energies, 3 runs (52 atoms, 18 k-points): from 14 s (bands at 37 k-points) to 19 s (bands at 52 k-points) on 16 vCPUs (AMD EPYC), summing to 51 s.", "r²SCAN+SOC single point with band energies (52 atoms, 18 k-points, with a search for the band edges over many further k-points): 27 s on 16 vCPUs (AMD EPYC).", "Together these used 38 vCPU-minutes.", "Of these, the runs added for a study of the band edges with spin–orbit coupling (methods run: r²SCAN, r²SCAN+SOC) used 25 vCPU-minutes.", "A calculation may also rest on runs that weren't added for it."]}}